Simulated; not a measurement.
{"formula": "C13H11FO4", "space_group": "P-1", "property": "orbital make-up of the electronic states", "method": {"name": "r²SCAN+rVV10, with Löwdin's projections of the states", "program": "our DFT code", "known_error": "In our tests on 61 crystals, our DFT code and VASP agreed within 0.05 eV on a centre and 1 point on a share nine times in ten, but another choice of orbitals often changes a share by 10 to 60% of itself, and typically moves a centre by 0.1 eV, or by 0.3 for an early metal's d and 0.7 for a metal's p."}, "notes": ["Our DFT code projects the states on free atoms' orbitals, made orthogonal by Löwdin's method, and our own script averages over energy, so counts and shares are approximate.", "A shell's centre is the mean energy of the middle 80% of its filled states, over all its element's atoms, and its marks are the means around their 10% and 90% points. Its count includes its share of the bonds, so a formally empty shell has one too.", "What a shell has below the lowest energy that is counted, as in the 2s bands of N, O and F, is left out, so its count can be short.", "Energies are from the valence-band top, and states are counted down to −12 eV. A shell may have gaps between its marks, so its centre is a mean and needn't be a level. Weight in a distant band can pull a mark far out, and the centre too.", "The shares of the highest filled and the lowest empty state are means over any states that are degenerate with them. Those within 0.3 eV can differ, since a flatter band nearby can outweigh that state.", "The rest of the states lies in shells that aren't named, such as most elements' outer s, or in no orbital, as between the atoms.", "The remaining notes are on the crystal's structure and ground state.", "In a crystal of molecules, the gap in r²SCAN+rVV10 was typically 35 to 45% narrower than by G₀W₀ in our tests."], "structure": {"cell": {"a": 5.743, "b": 7.492, "c": 13.391, "alpha": 104.03, "beta": 96.28, "gamma": 100.72}, "sites": [["C", "2i", 0.0121, 0.2463, 0.1297], ["C", "2i", 0.0306, 0.2527, 0.4331], ["C", "2i", 0.0725, 0.9369, 0.349], ["C", "2i", 0.1479, 0.0879, 0.7143], ["C", "2i", 0.156, 0.1104, 0.4248], ["C", "2i", 0.1899, 0.7786, 0.6305], ["C", "2i", 0.21, 0.7935, 0.3468], ["C", "2i", 0.211, 0.6658, 0.1561], ["C", "2i", 0.2815, 0.9512, 0.7044], ["C", "2i", 0.2568, 0.3448, 0.1173], ["C", "2i", 0.2546, 0.6632, 0.2661], ["C", "2i", 0.3677, 0.2272, 0.0362], ["C", "2i", 0.4038, 0.535, 0.2931], ["H", "2i", 0.0655, 0.6635, 0.8123], ["H", "2i", 0.029, 0.1199, 0.1539], ["H", "2i", 0.105, 0.7931, 0.9454], ["H", "2i", 0.1055, 0.3859, 0.4908], ["H", "2i", 0.2487, 0.188, 0.9616], ["H", "2i", 0.2929, 0.6698, 0.6233], ["H", "2i", 0.2942, 0.791, 0.4231], ["H", "2i", 0.3235, 0.1339, 0.477], ["H", "2i", 0.3894, 0.1, 0.0588], ["H", "2i", 0.4524, 0.9785, 0.7549], ["H", "2i", 0.4589, 0.6929, 0.9708], ["O", "2i", 0.1731, 0.8006, 0.1272], ["O", "2i", 0.2426, 0.5139, 0.0858], ["O", "2i", 0.4223, 0.391, 0.2142], ["O", "2i", 0.4861, 0.4427, 0.6207], ["F", "2i", 0.2395, 0.255, 0.7851]], "relaxed_in": "r²SCAN+rVV10", "starting_structure": "a measured one from the Crystallography Open Database"}, "values": {"filled_shells": {"C 2p": {"electrons_per_atom": 2.7, "centre_eV": -4.59, "lower_mark_eV": -9.3, "upper_mark_eV": -0.8}, "H 1s": {"electrons_per_atom": 0.7, "centre_eV": -4.66, "lower_mark_eV": -9.2, "upper_mark_eV": -2.7}, "O 2p": {"electrons_per_atom": 4.5, "centre_eV": -3.51, "lower_mark_eV": -8.5, "upper_mark_eV": -0.7}, "F 2p": {"electrons_per_atom": 5.3, "centre_eV": -5.52, "lower_mark_eV": -8.8, "upper_mark_eV": -2.7}}, "shares_within_0.3_eV_of_the_valence_band_top_percent": {"C 2p": 85, "O 2p": 8, "F 2p": 5, "H 1s": 1, "the rest": 1}, "shares_within_0.3_eV_of_the_conduction_band_bottom_percent": {"C 2p": 80, "O 2p": 15, "F 2p": 1, "the rest": 4}, "shares_of_the_highest_filled_state_percent": {"C 2p": 82, "O 2p": 13, "F 2p": 3, "H 1s": 1, "the rest": 1}, "shares_of_the_lowest_empty_state_percent": {"C 2p": 81, "O 2p": 15, "the rest": 4}}, "ground_state": {"method": "r²SCAN+rVV10", "program": "our DFT code", "energy_above_hull_meV_per_atom": 239, "magnetic_order": "none"}, "notes_on_the_results": {"notes": ["The remaining notes are on the crystal's structure and ground state.", "Its volume ends 8% smaller than in the measured structure from which it began. The calculation leaves out thermal and zero-point expansion."]}, "run_times": {"this_property": ["Our DFT code, r²SCAN+rVV10 single point with density of states (58 atoms, 60 k-points, 400-point k-mesh for the density of states): 1.8 min on 16 vCPUs (AMD EPYC)."]}}